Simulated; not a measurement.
{"material": "amorphous SiO₂/largely crystalline HfO₂ with an oxide layer of 50% Ag and 50% Mg", "family": "dipole layers between amorphous silica and largely crystalline hafnia", "design": {"dopant": "Mg", "codopant": "Ag", "share": 50}, "added_cations_1e14_per_cm2": {"Ag": 3.63, "Mg": 3.63}, "method": "Learned potentials made this structure. NEP89 quenched the two films, and PET-MAD relaxed them, and then, with every mass set to 25 u, melted the middle of the stack at 5000 K, held it at 3200 K for 4.5 ps, cooled it to 1400 K in 9 ps and then to 100 K, and relaxed it. r²SCAN at 500 eV (PAW, Γ point, dipole correction) then relaxed it for up to 12 steps, towards 0.12 eV/Å. Atoms tagged 0 stayed where the potentials put them, and those tagged 2 moved as one body. The undoped stacks' and crystalline oxides' values were calculated beforehand in the DFT code, with the same PAW files. A threshold shift is the vacuum step of a blank, which is the same stack with a layer of HfO₂, less this stack's.", "check_against_measurements": "This method missed its check: for six elements, differences between mean shifts were 0.32 V off, where 0.25 was allowed and predicting no change gives 0.44. That supports a large change's direction, and not its size. The other quantities are unchecked. No measured shift was compared for Ag.", "limits": "There is no silicon channel, gate metal or fixed charge, and the layer was put at the interface by hand. The potentials have no explicit long-range electrostatics. PET-MAD's energies favour large dipoles more than r²SCAN's do, so it probably exaggerates differences between layers. The slab's free faces can set its gap. The melt's height is fixed by an assumed volume for each oxide, which the added thickness mostly repeats.", "note": "This is one small glass. Its step scatters from glass to glass by 0.6 to 1.2 V, depending on the layer, so only the mean of many is a prediction. A state's shares are as the DFT code divides it among the atoms, and another division would give other shares.", "zero_of_the_shifts": "The blank only adds HfO₂ to HfO₂, which should shift nothing, yet its vacuum step lies 0.26 ± 0.05 V from that of the stack with no layer, for an unknown cause. So the zero of these shifts is unsure by about that much, and those from the blank were mostly more negative than the measured ones.", "threshold_shift_of_all_cells_V": {"mean": -0.776, "standard_error": 0.081, "cells": 123, "mean_from_the_stack_with_no_layer": -0.506}, "r2SCAN": {"vacuum_step_hafnia_less_silica_eV": -1.892, "slab_gap_eV": 2.841, "highest_filled_state_shares": {"O": 0.42, "Si": 0.01, "Hf": 0.03, "Mg": 0.0, "Ag": 0.55}, "lowest_empty_state_shares": {"O": 0.47, "Si": 0.01, "Hf": 0.16, "Mg": 0.02, "Ag": 0.34}, "threshold_shift_V": 0.202, "largest_force_left_eV_per_angstrom": 0.205, "dopants": {"Ag": {"effective_coordination_number": 2.3, "oxygen_bond_angstrom": 2.214, "share_of_its_oxygens_on_Si": 0.12, "share_of_its_oxygens_on_Hf": 0.88}, "Mg": {"effective_coordination_number": 3.63, "oxygen_bond_angstrom": 1.993, "share_of_its_oxygens_on_Si": 0.75, "share_of_its_oxygens_on_Hf": 0.5}}, "Si_O_Si_bridges": 41, "oxygens_on_one_Si": 14, "O_O_bonds": 0}, "structure_from_the_learned_potentials": {"cell_angstrom": [10.5, 10.5, 28.0], "elements": "O O O O O O O O O Si O O Si Si O Si Si Si O O O O O O O Si O O O O O Si O O O O O O O O O O Si Si Si O Si O O O Si O O O Si Si O O Si Si Si O Si O Si Si O O Si O Si Si O Hf O O O O O O O Hf Hf O O O Hf Hf O Hf O O O Hf Hf O Hf O O O Hf O O O O O O Hf O O O O Hf O O Hf O Hf Hf O O O O Hf O Hf O O O O O Hf O Hf Hf O Hf Hf O Hf O Hf O O Mg O Ag Ag O Mg Mg Ag O O O O Mg Ag", "tags": "10010001001010111010110111011000110111100011001000000010111011111011000022212112122111212112221111111212121121222111112212211211122222122122212211111111111111", "positions_angstrom": [[3.887, 0.43, 9.55], [7.977, 2.748, 6.71], [0.426, 9.484, 7.292], [10.025, 10.096, 11.721], [2.584, 2.646, 5.582], [4.185, 0.449, 6.043], [9.515, 9.741, 5.105], [1.861, 5.998, 9.8], [2.039, 4.202, 7.609], [7.746, 1.691, 7.905], [1.258, 8.287, 10.972], [6.371, 1.012, 7.448], [3.229, 1.817, 8.987], [0.568, 9.525, 5.666], [4.921, 4.834, 13.065], [5.094, 4.354, 9.019], [2.48, 7.287, 10.671], [9.56, 9.828, 8.08], [5.66, 9.455, 10.722], [1.297, 8.131, 5.168], [8.635, 5.95, 9.99], [3.572, 8.196, 9.853], [8.597, 4.931, 5.468], [9.305, 7.638, 11.709], [7.488, 2.235, 9.418], [1.464, 5.515, 16.072], [0.085, 3.268, 6.08], [7.099, 6.022, 11.993], [5.058, 4.476, 10.666], [8.351, 9.051, 7.324], [9.152, 0.88, 7.91], [5.559, 10.349, 6.701], [6.288, 9.766, 15.475], [9.657, 5.219, 12.494], [2.138, 6.81, 7.344], [2.442, 2.612, 10.125], [9.676, 9.079, 9.474], [7.129, 3.46, 11.872], [0.014, 5.706, 15.34], [9.245, 4.48, 8.052], [2.243, 1.184, 7.735], [7.773, 6.522, 7.419], [8.706, 6.126, 11.614], [5.79, 0.619, 14.632], [9.147, 3.828, 6.544], [1.614, 5.299, 5.286], [8.655, 10.444, 12.525], [8.038, 7.598, 5.083], [1.598, 0.23, 5.333], [6.657, 4.666, 8.679], [1.607, 3.85, 6.09], [4.051, 5.562, 8.602], [10.165, 6.702, 6.448], [6.602, 9.758, 5.562], [8.087, 2.454, 10.932], [1.216, 6.734, 6.009], [8.978, 5.344, 17.666], [5.169, 8.021, 12.952], [4.58, 9.46, 9.486], [2.69, 1.112, 6.165], [6.109, 4.736, 11.976], [2.94, 6.459, 11.993], [10.213, 8.709, 10.939], [5.265, 0.148, 13.174], [5.877, 9.317, 12.347], [8.066, 5.465, 8.6], [4.466, 2.906, 8.558], [7.846, 1.08, 11.746], [8.619, 6.443, 6.047], [5.19, 9.317, 7.933], [2.451, 5.576, 8.357], [8.099, 9.102, 5.713], [5.506, 3.982, 21.1], [4.037, 7.483, 22.487], [2.741, 2.236, 22.862], [6.66, 5.597, 19.278], [5.183, 9.233, 22.913], [2.402, 5.352, 14.759], [1.519, 5.743, 19.35], [8.036, 3.984, 20.91], [1.842, 3.596, 12.688], [6.623, 5.733, 21.391], [1.372, 2.236, 21.387], [9.662, 0.262, 17.467], [2.654, 8.245, 14.406], [4.595, 0.093, 17.952], [1.373, 9.235, 21.385], [3.915, 6.819, 13.933], [10.434, 2.233, 22.914], [8.256, 0.71, 18.874], [4.604, 7.82, 18.043], [2.742, 9.238, 22.86], [2.74, 5.739, 22.861], [4.036, 0.483, 22.49], [0.183, 2.141, 17.233], [3.895, 2.509, 18.457], [2.54, 4.027, 18.807], [7.142, 1.52, 14.662], [1.427, 4.076, 17.007], [1.829, 0.956, 16.953], [8.534, 0.061, 15.672], [2.786, 7.485, 20.903], [1.983, 9.203, 19.102], [5.181, 5.732, 22.913], [1.472, 2.208, 19.219], [7.991, 5.736, 22.866], [6.338, 3.882, 17.251], [5.49, 2.024, 17.418], [0.256, 3.985, 21.101], [7.107, 0.691, 17.233], [0.257, 7.485, 21.1], [10.435, 9.234, 22.913], [9.287, 7.484, 22.493], [4.718, 1.542, 15.502], [6.764, 2.194, 19.239], [7.837, 4.089, 18.739], [7.036, 7.354, 17.069], [6.038, 9.122, 17.488], [4.035, 3.982, 22.491], [8.037, 0.484, 20.908], [7.738, 5.147, 15.041], [7.993, 2.236, 22.868], [8.038, 7.483, 20.908], [8.672, 6.47, 15.992], [4.85, 6.328, 15.616], [6.624, 2.235, 21.393], [7.078, 9.45, 19.166], [9.291, 2.533, 18.688], [7.483, 9.316, 12.695], [2.786, 0.485, 20.904], [5.508, 0.485, 21.1], [9.289, 0.483, 22.491], [0.258, 0.484, 21.096], [1.372, 5.736, 21.387], [5.57, 5.931, 17.339], [5.183, 2.233, 22.917], [6.624, 9.234, 21.39], [2.771, 0.566, 18.675], [5.51, 7.483, 21.099], [9.286, 3.984, 22.494], [7.992, 9.237, 22.865], [2.733, 7.308, 18.672], [2.784, 3.985, 20.906], [10.434, 5.735, 22.915], [8.088, 3.28, 14.662], [9.346, 0.295, 13.931], [2.606, 10.044, 15.497], [3.195, 2.752, 14.25], [1.802, 6.813, 16.985], [3.318, 4.452, 11.726], [0.908, 2.71, 11.239], [0.527, 8.449, 14.774], [9.005, 8.56, 15.638], [9.608, 2.817, 10.893], [3.878, 5.409, 18.356], [9.481, 2.307, 15.736], [0.783, 5.054, 13.466], [9.293, 6.954, 19.121]]}, "structure_after_r2SCAN": {"cell_angstrom": [10.5, 10.5, 28.0], "elements": "O O O O O O O O O Si O O Si Si O Si Si Si O O O O O O O Si O O O O O Si O O O O O O O O O O Si Si Si O Si O O O Si O O O Si Si O O Si Si Si O Si O Si Si O O Si O Si Si O Hf O O O O O O O Hf Hf O O O Hf Hf O Hf O O O Hf Hf O Hf O O O Hf O O O O O O Hf O O O O Hf O O Hf O Hf Hf O O O O Hf O Hf O O O O O Hf O Hf Hf O Hf Hf O Hf O Hf O O Mg O Ag Ag O Mg Mg Ag O O O O Mg Ag", "tags": "10010001001010111010110111011000110111100011001000000010111011111011000022212112122111212112221111111212121121222111112212211211122222122122212211111111111111", "positions_angstrom": [[3.905, 0.492, 9.534], [7.977, 2.748, 6.71], [0.426, 9.484, 7.292], [10.034, 9.944, 11.962], [2.584, 2.646, 5.582], [4.185, 0.449, 6.043], [9.515, 9.741, 5.105], [1.919, 6.017, 9.829], [2.039, 4.202, 7.609], [7.746, 1.691, 7.905], [1.166, 8.249, 10.929], [6.371, 1.012, 7.448], [3.208, 1.85, 8.971], [0.568, 9.525, 5.666], [4.896, 4.561, 13.067], [5.082, 4.348, 8.989], [2.483, 7.388, 10.614], [9.56, 9.828, 8.08], [5.691, 9.595, 10.704], [1.297, 8.131, 5.168], [8.613, 5.89, 10.03], [3.548, 8.314, 9.82], [8.597, 4.931, 5.468], [9.217, 7.561, 11.732], [7.468, 2.341, 9.343], [1.17, 6.323, 15.908], [0.085, 3.268, 6.08], [6.864, 6.027, 11.887], [4.96, 4.457, 10.625], [8.351, 9.051, 7.324], [9.152, 0.88, 7.91], [5.559, 10.349, 6.701], [6.221, 10.509, 15.323], [9.229, 5.162, 12.717], [2.138, 6.81, 7.344], [2.385, 2.605, 10.098], [9.618, 9.187, 9.548], [7.121, 3.473, 11.761], [-0.279, 6.47, 15.188], [9.245, 4.48, 8.052], [2.243, 1.184, 7.735], [7.773, 6.522, 7.419], [8.482, 6.108, 11.641], [5.751, 1.324, 14.404], [9.147, 3.828, 6.544], [1.614, 5.299, 5.286], [8.664, 10.623, 12.506], [8.038, 7.598, 5.083], [1.598, 0.23, 5.333], [6.657, 4.666, 8.679], [1.607, 3.85, 6.09], [4.051, 5.562, 8.602], [10.165, 6.702, 6.448], [6.602, 9.758, 5.562], [8.11, 2.532, 10.82], [1.216, 6.734, 6.009], [8.711, 6.201, 17.523], [5.026, 8.545, 13.028], [4.603, 9.54, 9.475], [2.69, 1.112, 6.165], [5.992, 4.641, 11.915], [3.044, 6.718, 11.983], [10.123, 8.672, 10.985], [5.319, 0.687, 12.966], [5.854, 9.715, 12.338], [8.066, 5.465, 8.6], [4.439, 2.919, 8.51], [7.956, 1.045, 11.414], [8.619, 6.443, 6.047], [5.19, 9.317, 7.933], [2.451, 5.576, 8.357], [8.099, 9.102, 5.713], [5.26, 4.857, 20.922], [3.79, 8.358, 22.309], [2.494, 3.111, 22.684], [6.429, 6.474, 19.121], [4.937, 10.107, 22.735], [2.065, 6.06, 14.575], [1.246, 6.612, 19.17], [7.79, 4.859, 20.732], [1.672, 3.967, 12.631], [6.376, 6.607, 21.213], [1.126, 3.11, 21.209], [9.452, 1.136, 17.291], [2.448, 9.067, 14.245], [4.387, 0.955, 17.819], [1.127, 10.109, 21.207], [3.557, 7.538, 13.883], [10.188, 3.107, 22.736], [8.017, 1.584, 18.687], [4.317, 8.694, 17.802], [2.495, 10.112, 22.682], [2.494, 6.613, 22.683], [3.79, 1.357, 22.312], [-0.032, 3.004, 17.028], [3.638, 3.387, 18.184], [2.298, 4.893, 18.642], [7.088, 2.241, 14.424], [1.17, 4.922, 16.868], [1.624, 1.804, 16.769], [8.383, 0.818, 15.51], [2.54, 8.359, 20.725], [1.735, 10.08, 18.923], [4.935, 6.607, 22.734], [1.239, 3.071, 19.052], [7.744, 6.61, 22.688], [6.064, 4.731, 17.132], [5.271, 2.848, 17.205], [0.01, 4.86, 20.923], [6.9, 1.537, 17.046], [0.011, 8.36, 20.922], [10.188, 10.109, 22.735], [9.041, 8.359, 22.315], [4.646, 2.194, 15.287], [6.512, 3.034, 19.065], [7.574, 4.938, 18.564], [6.734, 8.159, 16.876], [5.807, 9.956, 17.32], [3.789, 4.857, 22.313], [7.79, 1.359, 20.73], [7.474, 5.896, 14.893], [7.746, 3.111, 22.689], [7.792, 8.358, 20.73], [8.38, 7.238, 15.811], [4.48, 6.918, 15.5], [6.377, 3.109, 21.214], [6.859, 10.295, 18.988], [9.026, 3.411, 18.445], [7.438, 9.578, 12.792], [2.54, 1.359, 20.726], [5.262, 1.359, 20.922], [9.043, 1.358, 22.313], [0.011, 1.359, 20.918], [1.125, 6.611, 21.209], [5.296, 6.751, 17.219], [4.937, 3.108, 22.739], [6.378, 10.109, 21.212], [2.55, 1.439, 18.499], [5.264, 8.358, 20.921], [9.04, 4.858, 22.316], [7.746, 10.111, 22.687], [2.463, 8.17, 18.485], [2.537, 4.859, 20.728], [10.187, 6.609, 22.737], [8.094, 4.117, 14.209], [9.27, 0.912, 13.772], [2.311, 10.872, 15.318], [2.961, 3.057, 14.145], [1.58, 7.628, 16.775], [3.302, 4.707, 11.831], [0.895, 2.947, 11.181], [0.302, 9.162, 14.649], [8.804, 9.335, 15.56], [9.6, 3.003, 10.822], [3.636, 6.311, 18.32], [9.462, 3.212, 15.427], [0.515, 5.3, 13.482], [8.924, 7.952, 18.861]]}, "run_times": ["melt and quench of 2 cells with the learned potential PET-MAD, 64 runs (158 atoms): 2,712 to 5,168 s each on 4 vCPUs (AMD EPYC, Intel Xeon).", "r²SCAN relaxation, 124 runs (158 atoms): 103 to 993 s each on 16 vCPUs (AMD EPYC, Intel Xeon).", "HSE06 single point, 3 runs (158 atoms): 887 to 1,082 s each on 16 vCPUs (Intel Xeon)."]}